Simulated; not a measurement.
{"material": "A free film of polar orthorhombic (Pca2₁) Hf0.5Zr0.5O2 with (010) faces, 6 layers of cations thick, at -1.5% biaxial strain, bare", "series": ["A free film of polar orthorhombic (Pca2₁) Hf0.5Zr0.5O2 with (010) faces, 6 layers of cations thick, bare. What changes is the strain.", "A free film of a compound in the phase polar orthorhombic (Pca2₁) with (010) faces, 6 layers of cations thick, at -1.5% biaxial strain, bare. What changes is the compound.", "A free film of Hf0.5Zr0.5O2 with faces that come from the fluorite cube's {100}, 6 layers of cations thick, at -1.5% biaxial strain, bare. What changes is the phase and its face."], "method": "Plane-wave PAW DFT in VASP 6.6.1, with static nuclei and a 600 eV cutoff, on a neutral periodic film of Hf6Zr6O24 with 14 Å of vacuum and a dipole correction. It was cut from the crystal's r²SCAN+rVV10 structure (indexed on a cell of 5.248, 5.039 and 5.061 Å at 90.0°, 90.2° and 90.0°), with a face of 4.986 × 5.169 Å at 90.2°. Hf and Zr fill alternate planes, which cross the film. Energies are on a 2×2 k-mesh that is shifted off Γ. Levels are on a 2×2 one with Γ, which can miss a band's edge, and so are HSE06's energies, as differences from r²SCAN+rVV10's. One-shot HSE06 is HSE06's energy and levels on r²SCAN+rVV10's orbitals, without self-consistency. There is no vibrational energy, substrate or electrode. The learned potential PET-MAD, with an electrostatic term of ours, relaxed 177 arrangements of a face on 1 cut between the layers of cations, with the inside held, and then 26 whole films. It also relaxed 54 starts made from the forms that like films take at another thickness or strain, in a smaller cell or in a like compound, or from its own with Hf and Zr exchanged. This film comes from such a start. With steps from PET-MAD, r²SCAN+rVV10 relaxed 11 structures, and this is the lowest that keeps the phase. The others ended +0.01, +0.06, +0.27, +0.39, +0.41, +0.43, +0.48, -1.09, -1.14 and -1.49 eV from it. No larger cell was searched, and no other phase unless this film or a like one fell into it. Every atom was free, with no symmetry. The other functionals' values are single points on that structure and on its crystal's. By our own marks, a film keeps its phase if at most a twentieth of its middle layers' bonds break, as few are new, and as vectors they lie within 0.35 Å of the crystal's on average. A bond that moves by over 1.2 Å counts as broken.", "known_errors": ["r²SCAN+rVV10's bare surface energies, as means over Wulff shapes, against 17 measured on oxides, nearly all by calorimetry on powders: 28% off on average (our mark is 25%), and 7 are too large in size; the changes between them are 79% off (mark 50%), and 37 of 49 go the right way. This missed our marks. The measurements disagree too: monoclinic ZrO2 has 3.45 J/m² by its heat of solution (Radha et al., 2009), and 1.93 by that of adsorbing water (Drazin and Castro, 2015).", "r²SCAN+rVV10's shifts of the outer atoms, against 18 from diffraction on TiO2, Al2O3, MgO and ZnO: 64% off on average (our mark is 40%), and 12 are too large in size; 16 of 18 have the right sign. This missed our marks.", "The crystals' ionisation energies in HSE06, one-shot or self-consistent, against 9 from photoemission on oxides and GaN: 7% off on average (our mark is 10%), and 3 are too large in size; the changes between them are 71% off (mark 50%), and 24 of 27 go the right way. This missed our marks.", "A search with twice the effort, from another seed, found a lower form, by over 0.02 J/m², in 0 of 40 bare films that keep their phase. The largest gain was 0.00 J/m², or 0% of their mean surface energy.", "The records give the forms so found, but a film with no such start may have missed as much.", "In PBEsol, Quantum ESPRESSO's energies for each area differ from VASP's by 1.1% on average, in 82 of our bare films.", "On average over the 306 of our bare Hf0.5Zr0.5O2 films that had both, one-shot HSE06 differs from self-consistent HSE06 by 0.2% in the energy for each area, +0.05 eV (+0.6%) in the ionisation energy and +0.13 eV (+2.4%) in the gap."], "doubts": ["Some of these results are doubtful; see the notes after them."], "thickness_at_the_crystal's_density_nm": 1.53, "r²SCAN+rVV10_phase": "Of the 44 bonds that its middle has as cut, it has broken 2, and it has made 0 new. As vectors they lie 0.29 Å from the crystal's. The coordination there is 6.1. So it passes our marks. It is only metastable, as another film that was found lies 1.49 eV a cell (124 meV per cation) lower in r²SCAN+rVV10, at the same lattice. Of the 40 bonds that that one's middle has as cut, it has broken 6, and it has made 6 new. As vectors they lie 0.81 Å from the crystal's. The coordination there is 6.5. So it has left its phase, as it was cut. Of the compound's crystals that we calculated, each turned and strained to fit, the nearest to its middle is monoclinic (P2₁/c), with the atoms a root-mean-square 0.23 Å off, and the next is non-polar orthorhombic (Pbcn), at 0.30 Å. That is no close fit.", "energies": {"about": "The film's energy over that of its crystal under the same strain, for the area of its two faces, so it's their mean.", "excess_energy_J_per_m2": {"r²SCAN+rVV10": 2.191, "r²SCAN": 1.893, "PBEsol": 1.843, "LDA": 2.198, "one-shot HSE06": 1.763, "HSE06": 1.76, "spread_as_percent_of_the_main_value": 20}, "the_compound's_usual_phase": "monoclinic (P2₁/c)", "the_film's_energy_over_that_phase's_crystal_meV_per_cation": {"r²SCAN+rVV10": 646.2, "r²SCAN": 588.9, "PBEsol": 565.3, "LDA": 628.8, "one-shot HSE06": 559.1, "HSE06": 558.8}, "its_own_crystal's_part_of_that_meV_per_cation": {"r²SCAN+rVV10": 58.9, "r²SCAN": 81.5, "PBEsol": 71.2, "LDA": 39.6, "one-shot HSE06": 86.5, "HSE06": 86.9}}, "r²SCAN+rVV10_stress": {"about": "The film's stress beyond its crystal's, as the mean of its two faces. It's positive where a face would shrink, and x is along the cell's first axis.", "excess_stress_N_per_m": {"xx": 3.3, "yy": 7.59, "xy": 6.2}, "the_crystal's_own_GPa": {"xx": -6.36, "yy": -6.54, "xy": -0.02}}, "r²SCAN+rVV10_polarisation": {"cations'_mean_shift_against_the_anions_along_x_y_and_the_normal_A": {"in_the_crystal": [-0.303, 0.015, 0.0], "in_the_film's_middle": [-0.223, 0.054, 0.0]}, "about_that_shift": "The film's is the crystal's, plus the mean change in each middle cation's offset from the centre of the 8 anions that are its nearest in the unstrained crystal.", "that_shift_in_the_middle_along_the_crystal's_as_percent_of_it": 74}, "levels_eV": {"the_top's_vacuum_over_the_bottom's": {"r²SCAN+rVV10": 0.0, "r²SCAN": 0.0, "PBEsol": 0.0, "LDA": 0.0, "HSE06": 0.0}, "about_the_edges": "Against the vacuum beside each face. The film's own edges are its last filled and first empty levels, wherever in the film they lie. The crystal's edges are those of the bulk, placed by the mean potential at the middle layers' cations, so they leave out surface states and confinement.", "the_film's_own_edges": {"r²SCAN+rVV10": {"top": {"ionisation_energy": 7.54, "electron_affinity": 3.53}, "bottom": {"ionisation_energy": 7.54, "electron_affinity": 3.53}, "gap": 4.01}, "one-shot HSE06": {"top": {"ionisation_energy": 8.31, "electron_affinity": 3.07}, "bottom": {"ionisation_energy": 8.31, "electron_affinity": 3.07}, "gap": 5.24}, "HSE06": {"top": {"ionisation_energy": 8.27, "electron_affinity": 3.15}, "bottom": {"ionisation_energy": 8.27, "electron_affinity": 3.15}, "gap": 5.12}}, "the_crystal's_edges": {"r²SCAN+rVV10": {"top": {"ionisation_energy": 7.77, "electron_affinity": 3.18}, "bottom": {"ionisation_energy": 7.77, "electron_affinity": 3.18}, "gap": 4.59}, "one-shot HSE06": {"top": {"ionisation_energy": 8.53, "electron_affinity": 2.7}, "bottom": {"ionisation_energy": 8.52, "electron_affinity": 2.7}, "gap": 5.83}, "HSE06": {"top": {"ionisation_energy": 8.53, "electron_affinity": 2.78}, "bottom": {"ionisation_energy": 8.53, "electron_affinity": 2.78}, "gap": 5.75}}}, "r²SCAN+rVV10_structure": {"about": "Coordinations are Hoppe's effective ones, with their weighted bond lengths. An anion's charge is Bader's, with its hydrogens'. A face's anions are those down to 1.2 Å under its outer layer of cations.", "space_group_within_0.05_A": "Pc", "its_cut_leaves_two_like_faces": true, "the_crystal": {"coordination": 6.8, "bond_A": 2.13, "bader_charge_e": 2.67, "anions": ["4 O on 3 cations at 2.10 Å, -1.33 e", "4 O on 4 cations at 2.17 Å, -1.34 e"]}, "layers_of_cations_from_the_top": {"coordination": [4.9, 6.4, 6.1, 6.1, 6.4, 4.9], "bond_A": [2.059, 2.125, 2.105, 2.105, 2.125, 2.059], "bader_charge_e": [2.6, 2.66, 2.66, 2.66, 2.66, 2.6]}, "spacings_between_them_A": [2.655, 2.547, 2.72, 2.547, 2.655], "their_changes_from_the_crystal's_percent": [-2.4, 7.4, 0.0, 7.4, -2.4], "each_face's_anions_and_any_foreign_ones_inside": {"top": ["2 O on 2 cations at 2.03 Å, -1.27 e", "1 O on 3 cations at 2.08 Å, -1.31 e", "1 O on 4 cations at 2.23 Å, -1.35 e"], "bottom": ["2 O on 2 cations at 2.03 Å, -1.27 e", "1 O on 3 cations at 2.08 Å, -1.31 e", "1 O on 4 cations at 2.23 Å, -1.35 e"]}, "cell_A": [[4.986, 0.0, 0.0], [-0.019, 5.169, 0.0], [0.0, 0.0, 29.1]], "fractional_positions": {"O": "0.4530 0.2196 0.7601; 0.9752 0.7256 0.7550; 0.9491 0.2348 0.6970; 0.4978 0.7453 0.6903; 0.4557 0.2505 0.6714; 0.0147 0.7724 0.6639; 0.0362 0.2340 0.6002; 0.5343 0.7906 0.5959; 0.5296 0.2994 0.5872; 0.0552 0.7278 0.5760; 0.6455 0.0934 0.5135; 0.1453 0.3331 0.5116; 0.1453 0.8331 0.4884; 0.6455 0.5934 0.4865; 0.0551 0.2278 0.4240; 0.5295 0.7994 0.4128; 0.5342 0.2906 0.4041; 0.0360 0.7340 0.3998; 0.0145 0.2724 0.3362; 0.4554 0.7505 0.3286; 0.4976 0.2453 0.3097; 0.9488 0.7347 0.3030; 0.9749 0.2256 0.2450; 0.4527 0.7195 0.2399", "Zr": "0.6968 0.4712 0.7288; 0.7467 0.0366 0.6383; 0.8066 0.4722 0.5448; 0.8066 0.9722 0.4552; 0.7465 0.5367 0.3617; 0.6964 0.9711 0.2712", "Hf": "0.2154 0.9777 0.7222; 0.2790 0.5383 0.6302; 0.2882 0.0247 0.5487; 0.2881 0.5247 0.4513; 0.2789 0.0384 0.3698; 0.2151 0.4776 0.2778"}}, "notes_on_the_results": {"doubts": ["Any faces with which it leaves its phase are passed over, so its faces needn't be those that it has at other thicknesses.", "It lies on another cut of the crystal than the one that breaks the fewest bonds, on which it ended higher or left its phase. Like films may lie on either cut, and a difference between them can be mainly due to that.", "Though it passes our marks, it may lie between the polar and antipolar phases, so its energy and stress aren't counted as its faces' own.", "No barrier towards the lower film was calculated, so this one may only rest on a shoulder on the way there."]}, "run_times": ["a crystal's r²SCAN+rVV10 relaxation in VASP, with steps from PET-MAD, 5 runs (12 to 24 atoms): 246 to 776 s each on 16 vCPUs (AMD EPYC, Intel Xeon).", "a crystal's r²SCAN+rVV10 relaxation in VASP, with steps from PET-MAD (12 atoms): 521 s on 8 vCPUs (AMD EPYC).", "a search of the faces with the learned potential PET-MAD, 2 runs (36 atoms): 85 to 123 s each on 16 vCPUs (AMD EPYC, Intel Xeon).", "a film's r²SCAN+rVV10 relaxation in VASP, with steps from PET-MAD, 11 runs (36 atoms): 268 to 1,854 s each on 16 vCPUs (AMD EPYC, Intel Xeon).", "relaxations with the learned potential PET-MAD, 7 runs (36 atoms): 42 to 78 s each on 8 vCPUs (AMD EPYC, Intel Xeon).", "a film's single points in VASP, in r²SCAN+rVV10, r²SCAN, PBEsol and the LDA, with Bader's charges by critic2 (36 atoms): 903 s on 16 vCPUs (AMD EPYC).", "a film's one-shot HSE06 single point in VASP, after one in r²SCAN+rVV10 (36 atoms): 617 s on 16 vCPUs (AMD EPYC).", "a film's HSE06 single point in VASP, after one in r²SCAN+rVV10 (36 atoms): 1,607 s on 32 vCPUs (Intel Xeon).", "a crystal's single points in VASP, in r²SCAN+rVV10, r²SCAN, PBEsol and the LDA, with Bader's charges by critic2, 2 runs (12 atoms): 216 to 218 s each on 8 vCPUs (AMD EPYC).", "a crystal's one-shot HSE06 single point in VASP, after one in r²SCAN+rVV10, 4 runs (12 atoms): 122 to 210 s each on 8 vCPUs (AMD EPYC).", "a crystal's HSE06 single point in VASP, after one in r²SCAN+rVV10, 2 runs (12 atoms): 656 to 890 s each on 16 vCPUs (AMD EPYC, Intel Xeon).", "a crystal's single points in VASP, in r²SCAN+rVV10, r²SCAN, PBEsol and the LDA, with Bader's charges by critic2, 2 runs (12 atoms): 169 to 322 s each on 16 vCPUs (AMD EPYC).", "a crystal's HSE06 single point in VASP, after one in r²SCAN+rVV10, 2 runs (12 atoms): 929 to 1,161 s each on 32 vCPUs (AMD EPYC)."]}